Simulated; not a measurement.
{"material": "amorphous Si₅₆Al₄₄ oxide", "family": "silicate glasses and oxynitrides", "design": {"base": "Si", "second": "Al", "second_percent": 44, "third": null, "third_percent": 0, "fourth": null, "fourth_percent": 0, "nitrogen": 0}, "nominal_atomic_percent": {"Al": 15.83, "O": 64.03, "Si": 20.14}, "method": "One cell of this glass, which learned potentials quenched from the melt and DFT then relaxed. One cell's values scatter about the glass's. Springs kept the hot anions from pairing. So fast a quench leaves more disorder than a real glass has, and the composition may really crystallise or unmix. VASP then calculated the cells in r²SCAN+rVV10 at one k-point, without spin. A cell counts as relaxed if no force is over 0.15 eV/Å. A learned potential proposes how the ions follow a strain or a field, and directions in which it slides are pinned. That can leave one cell's modulus a fifth too high. The moduli are Voigt's averages, an upper bound. Neighbours are counted within 1.32 times the cation's usual distance to its three nearest anions, and their means are over the cations. The mean bond length averages each kind of bond's median. The formation energy is from the elements' crystals and molecules, whose runs had their own cutoff and k-meshes, with no correction. The electrons' responses are plain r²SCAN's. The spectrum is of independent electrons on a finer mesh, with the empty bands raised by HSE06's shift. Tauc's line is fitted where α is 30,000 to 200,000 per cm, and no gap is given where it ends well below the cells' lowest transitions. The index is at 633 nm, from ε∞ in a finite field, with that spectrum's dispersion.", "check_against_measurements": {"summary": "Against measurements on dense films and bulk glasses of oxides and oxynitrides, this method's mean error, and its root-mean-square error in a change, were: density 1% low and 5% (45 cases); Young's modulus 18% low and 21% (29 cases); index 1% high and 3% (34 cases); dielectric constant κ 3% low and 37% (76 cases); Tauc gap 13% low and 23% (31 cases, and 1 with no value). Over amorphous materials of all sorts, they were 1% high and 2% for 50 bond lengths, and 1% high and 13% for 53 coordination numbers. No formation energy or thermal conductivity was compared.", "properties": {"density": {"bar": "met", "least_change_taken_as_resolved": "12%"}, "Young's modulus": {"bar": "missed, with an error in a change of 21% (23% among films), against a bar of 11% and 64% for predicting no change", "least_change_taken_as_resolved": "26%"}, "refractive index": {"bar": "missed, with an error in a change of 4.1% among films, against a bar of 3.5% and 19% for predicting no change", "least_change_taken_as_resolved": "7%"}, "dielectric constant κ": {"bar": "missed, with an error in a change of 37% (45% among films), against a bar of 15% and 90% for predicting no change", "least_change_taken_as_resolved": "45%"}, "Tauc gap": {"bar": "missed, with an error in a change of 23%, against a bar of 9% and 39% for predicting no change", "least_change_taken_as_resolved": "26%"}, "mean bond length": {"bar": "missed, with an error in a change of 2.7% among films, against a bar of 2% and 22% for predicting no change", "least_change_taken_as_resolved": "4%"}, "mean coordination number": {"bar": "missed, with an error in a change of 13% (15% among films), against a bar of 10% and 69% for predicting no change", "least_change_taken_as_resolved": "17%"}}}, "atoms_in_the_cell": {"Al": 16, "O": 66, "Si": 21}, "density_g_per_cm3": 2.307, "youngs_modulus_gpa": 74.403, "mean_coordination": 4.054, "mean_bond_length_angstrom": 1.688, "formation_energy_ev_per_atom": -3.024, "static_dielectric_constant": 4.422, "refractive_index": 1.493, "tauc_gap_ev": 6.652, "bulk_modulus_gpa": 47.953, "shear_modulus_gpa": 29.967, "electronic_dielectric_constant": 2.203, "hse06_gap_between_levels_at_gamma_ev": 5.949, "failures": [], "structure_from_the_learned_potential": {"cubic_cell_side_angstrom": 11.442, "positions_angstrom": {"Al": [[9.263, 9.82, 6.058], [4.057, 1.908, 8.557], [5.816, 4.574, 3.941], [10.939, 5.574, 4.96], [7.775, 1.816, 4.504], [8.217, 3.961, 5.879], [2.452, 8.85, 1.9], [5.33, 7.446, 4.697], [1.756, 5.497, 1.381], [10.686, 10.169, 3.877], [8.843, 4.22, 3.021], [4.781, 4.462, 1.131], [7.172, 10.136, 4.449], [5.188, 7.145, 8.553], [6.737, 6.493, 2.147], [8.13, 6.929, 9.538]], "O": [[2.102, 4.452, 2.702], [2.811, 4.336, 6.928], [10.194, 0.293, 10.501], [8.945, 9.813, 4.276], [11.189, 8.681, 7.959], [1.135, 2.246, 6.709], [8.613, 2.19, 6.11], [10.147, 7.769, 1.213], [6.929, 3.092, 9.384], [9.45, 11.29, 6.889], [7.31, 9.691, 6.221], [5.706, 9.185, 4.008], [0.719, 11.116, 7.411], [9.026, 8.16, 6.786], [4.159, 0.672, 0.588], [6.943, 7.727, 8.301], [4.424, 8.501, 7.808], [8.144, 7.908, 10.89], [7.66, 0.766, 10.762], [10.947, 6.468, 6.433], [10.966, 6.504, 3.477], [2.976, 0.798, 7.89], [3.35, 2.52, 10.057], [4.985, 4.81, 5.462], [5.244, 5.294, 8.059], [0.151, 9.097, 2.894], [2.743, 1.843, 2.348], [3.358, 5.497, 0.563], [3.978, 10.13, 5.662], [0.66, 4.346, 5.23], [2.825, 2.919, 4.749], [9.62, 4.413, 1.502], [8.773, 10.039, 0.664], [3.878, 7.467, 5.577], [5.279, 3.07, 0.298], [6.988, 3.388, 4.688], [0.722, 1.526, 9.21], [7.118, 5.572, 9.77], [9.314, 4.758, 4.723], [7.67, 7.921, 2.007], [10.792, 0.388, 3.47], [1.972, 8.863, 6.721], [7.383, 0.862, 8.106], [4.94, 2.896, 7.434], [7.251, 4.88, 2.688], [6.725, 7.174, 5.719], [4.223, 11.315, 3.184], [11.267, 2.484, 1.85], [11.062, 9.673, 5.584], [1.343, 7.266, 1.698], [4.572, 3.8, 2.817], [9.655, 6.656, 8.803], [5.326, 1.16, 9.739], [4.53, 7.044, 10.101], [9.696, 1.985, 8.507], [5.642, 6.047, 0.822], [9.065, 2.426, 3.393], [9.172, 0.959, 1.404], [0.55, 4.749, 0.449], [3.749, 8.135, 0.93], [2.274, 10.587, 1.557], [7.004, 0.365, 4.249], [7.69, 4.618, 7.341], [3.144, 8.903, 3.48], [10.486, 2.912, 10.816], [5.511, 6.35, 3.407]], "Si": [[0.594, 9.612, 6.926], [3.557, 8.751, 6.484], [4.441, 1.9, 11.046], [3.272, 0.346, 1.92], [4.44, 4.324, 6.861], [6.763, 4.521, 8.642], [7.36, 8.153, 6.775], [1.805, 3.493, 5.907], [4.182, 9.959, 4.056], [10.179, 1.508, 2.528], [10.677, 1.691, 9.786], [11.273, 7.606, 2.365], [8.824, 1.188, 7.411], [8.692, 8.412, 0.839], [1.411, 1.072, 7.803], [10.857, 3.682, 0.768], [10.327, 7.361, 7.564], [6.928, 1.482, 9.519], [8.946, 0.092, 0.082], [2.983, 3.22, 3.177], [4.294, 6.861, 0.19]]}}, "structure_relaxed_by_dft": {"cubic_cell_side_angstrom": 11.434, "positions_angstrom": {"Al": [[9.248, 9.809, 6.047], [4.058, 1.898, 8.554], [5.81, 4.571, 3.941], [10.931, 5.572, 4.95], [7.766, 1.813, 4.496], [8.214, 3.957, 5.873], [2.456, 8.844, 1.881], [5.321, 7.427, 4.699], [1.757, 5.507, 1.381], [10.675, 10.167, 3.879], [8.834, 4.221, 3.019], [4.785, 4.462, 1.137], [7.166, 10.119, 4.432], [5.189, 7.14, 8.547], [6.736, 6.49, 2.148], [8.122, 6.921, 9.539]], "O": [[2.094, 4.453, 2.698], [2.808, 4.346, 6.918], [10.188, 0.29, 10.49], [8.937, 9.795, 4.264], [11.178, 8.678, 7.963], [1.148, 2.244, 6.71], [8.602, 2.186, 6.102], [10.144, 7.764, 1.207], [6.925, 3.09, 9.385], [9.43, 11.27, 6.888], [7.299, 9.677, 6.205], [5.697, 9.164, 4.008], [0.706, 11.116, 7.402], [9.018, 8.158, 6.786], [4.165, 0.663, 0.585], [6.941, 7.71, 8.298], [4.43, 8.499, 7.802], [8.132, 7.902, 10.89], [7.654, 0.766, 10.76], [10.94, 6.475, 6.418], [10.975, 6.491, 3.463], [2.977, 0.78, 7.901], [3.351, 2.523, 10.048], [4.992, 4.818, 5.463], [5.248, 5.293, 8.053], [0.146, 9.096, 2.898], [2.744, 1.844, 2.34], [3.364, 5.495, 0.577], [3.971, 10.123, 5.65], [0.65, 4.338, 5.226], [2.822, 2.913, 4.746], [9.609, 4.415, 1.501], [8.771, 10.034, 0.666], [3.869, 7.46, 5.578], [5.279, 3.069, 0.305], [6.982, 3.387, 4.684], [0.729, 1.527, 9.213], [7.11, 5.567, 9.776], [9.305, 4.763, 4.717], [7.671, 7.919, 2.021], [10.784, 0.4, 3.487], [1.969, 8.865, 6.722], [7.372, 0.867, 8.096], [4.929, 2.894, 7.433], [7.24, 4.874, 2.682], [6.722, 7.158, 5.714], [4.224, 11.301, 3.17], [11.265, 2.496, 1.857], [11.049, 9.664, 5.581], [1.346, 7.273, 1.683], [4.565, 3.803, 2.82], [9.644, 6.649, 8.801], [5.322, 1.157, 9.733], [4.524, 7.021, 10.088], [9.692, 1.983, 8.498], [5.65, 6.045, 0.819], [9.054, 2.433, 3.393], [9.177, 0.964, 1.405], [0.554, 4.755, 0.446], [3.766, 8.135, 0.935], [2.262, 10.58, 1.546], [7.009, 0.355, 4.231], [7.691, 4.612, 7.338], [3.128, 8.895, 3.471], [10.471, 2.913, 10.811], [5.5, 6.345, 3.4]], "Si": [[0.587, 9.61, 6.925], [3.552, 8.751, 6.483], [4.441, 1.898, 11.041], [3.269, 0.344, 1.911], [4.438, 4.326, 6.858], [6.763, 4.518, 8.642], [7.351, 8.143, 6.773], [1.803, 3.495, 5.903], [4.177, 9.944, 4.044], [10.174, 1.519, 2.536], [10.672, 1.693, 9.78], [11.272, 7.607, 2.359], [8.816, 1.186, 7.404], [8.689, 8.41, 0.843], [1.413, 1.069, 7.805], [10.849, 3.689, 0.766], [10.319, 7.355, 7.561], [6.924, 1.479, 9.515], [8.944, 0.094, 0.086], [2.978, 3.221, 3.173], [4.299, 6.856, 0.189]]}}, "run_times": ["melt and quench on the learned potential PET-MAD-S 1.6 (with VASP's single points, to correct its pressure), 6 runs (100 to 103 atoms): 3,738 to 7,213 s each on 4 vCPUs (AMD EPYC, Intel Xeon).", "r²SCAN+rVV10 relaxation in VASP, 6 runs (100 to 103 atoms): 244 to 468 s each on 16 vCPUs (AMD EPYC).", "r²SCAN response to a field in VASP, 4 runs (100 to 103 atoms): 892 to 1,540 s each on 16 vCPUs (AMD EPYC).", "r²SCAN response to a field in VASP (again, by damped steps, as the Born charges had missed their sum rule), 4 runs (100 to 103 atoms): 1,380 to 2,627 s each on 16 vCPUs (AMD EPYC, Intel Xeon).", "r²SCAN+rVV10 force constants in VASP, 4 runs (100 to 103 atoms): 452 to 737 s each on 16 vCPUs (AMD EPYC).", "r²SCAN+rVV10 elastic constants in VASP, 6 runs (100 to 103 atoms): 549 to 1,084 s each on 16 vCPUs (AMD EPYC, Intel Xeon).", "HSE06 levels in VASP, 4 runs (100 to 103 atoms): 92 to 136 s each on 16 vCPUs (AMD EPYC, Intel Xeon).", "r²SCAN optical spectrum in VASP, 4 runs (100 to 103 atoms): 300 to 641 s each on 16 vCPUs (Intel Xeon)."]}